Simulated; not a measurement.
{"formula": "La5Mg8Ge8", "space_group": "C2/m", "property": "relaxed structure and formation energy", "method": {"name": "r²SCAN", "program": "dft", "known_error": "On alloys and other crystals with few anions or none in our tests, it missed measured formation enthalpies by 0.05 eV per atom and volumes by 1.5% on average. Its competing phases and elements may have used any of our builds. Put on one zero, their energies agreed within 0.13 meV per atom in nine of ten, but about one magnetic run in fifty ended in another state."}, "notes": ["A learned potential took the relaxation's first steps, and DFT finished it. No distortion of lower symmetry was looked for, except any that an order of spins or orbitals brings, so the crystal may be unstable against one.", "The hull is built from a list of measured and predicted phases of these elements, in the same method. Most of those were relaxed by a learned potential and then loosely by DFT, which in a few left the potential's cell as it was.", "The states at the Fermi level are averaged over about 0.1 eV.", "A label such as La1 counts that element's sites, in the structure's order.", "The formation energy is relative to double hcp La, hcp Mg and diamond Ge.", "Our list of phases has no other structure of this formula, so none was compared."], "values": {"formation_energy_eV_per_atom": -0.694, "energy_above_hull_meV_per_atom": 1, "cohesive_energy_eV_per_atom": 3.76, "band_gap_eV": 0.0, "states_at_fermi_level_per_eV_per_atom": 0.26, "unenhanced_sommerfeld_coefficient_mJ_per_K2_per_mol_of_atoms": 0.6, "density_g_per_cm3": 4.8, "volume_Å3_per_atom": 24.23, "magnetic_order": "none", "dimensions_of_bonding": 3, "is_polar": false, "nearest_neighbours_Å": {"Ge–Ge": 2.59, "Mg–Ge": 2.63, "La–Ge": 3.09}, "neighbours": {"La1": "6 Ge (2 at 3.13 and 4 at 3.21 Å) and 2 Mg at 3.54 Å", "La2": "6 Ge at 3.09 to 3.33 Å and 1 Mg at 3.58 Å", "La3": "6 Ge (2 at 3.17, 2 at 3.24 and 2 at 3.31 Å), 6 Mg at 3.32 to 3.49 Å and 1 La at 3.71 Å [2 more Ge at 3.81 to 3.93 Å]", "Mg1": "4 Ge (2 at 2.63, 1 at 2.87 and 1 at 2.92 Å), 2 Mg at 3.29 Å and 3 La (2 at 3.37 and 1 at 3.54 Å)", "Mg2": "4 Ge (2 at 2.73, 1 at 2.77 and 1 at 2.79 Å), 1 Mg at 3.00 Å and 3 La (2 at 3.32 and 1 at 3.42 Å) [2 more Mg at 3.40 Å]", "Mg3": "4 Ge (1 at 2.64, 1 at 2.72 and 2 at 2.90 Å), 4 Mg (1 at 3.00, 1 at 3.03 and 2 at 3.29 Å) and 1 La at 3.49 Å", "Mg4": "4 Ge (2 at 2.74, 1 at 2.83 and 1 at 2.89 Å), 3 Mg (1 at 3.03 and 2 at 3.24 Å) and 1 La at 3.58 Å", "Ge1": "1 Ge at 2.59 Å, 2 Mg at 2.77 and 2.92 Å and 6 La (2 at 3.17, 2 at 3.24 and 2 at 3.33 Å)", "Ge2": "4 Mg (1 at 2.64, 2 at 2.74 and 1 at 2.89 Å) and 3 La (2 at 3.09 and 1 at 3.13 Å)", "Ge3": "6 Mg at 2.73 to 2.90 Å and 3 La (1 at 3.29 and 2 at 3.31 Å) [1 more La at 3.93 Å]", "Ge4": "4 Mg (2 at 2.63, 1 at 2.72 and 1 at 2.83 Å) and 3 La (1 at 3.13 and 2 at 3.21 Å) [1 more La at 3.81 Å]"}, "lowest_mixture_of_other_formulas": [{"formula": "La4Mg5Ge6", "space_group": "Cmc2_1", "share_of_atoms": 0.625, "formation_energy_eV_per_atom": -0.749}, {"formula": "La4Mg7Ge6", "space_group": "C2/m", "share_of_atoms": 0.304, "formation_energy_eV_per_atom": -0.665}, {"formula": "Mg2Ge", "space_group": "Fm-3m", "share_of_atoms": 0.071, "formation_energy_eV_per_atom": -0.351, "structure_is_from": "the Materials Project"}], "energy_above_that_mixture_meV_per_atom": 1}, "structure": {"cell": {"a": 16.734, "b": 4.549, "c": 13.379, "beta": 92.28}, "sites": [["La", "2a", 0, 0, 0], ["La", "4i", 0.396, 0, 0.2481], ["La", "4i", 0.4039, 0, 0.564], ["Mg", "4i", 0.0767, 0, 0.2506], ["Mg", "4i", 0.1996, 0, 0.568], ["Mg", "4i", 0.2831, 0, 0.771], ["Mg", "4i", 0.3187, 0, 0.9947], ["Ge", "4i", 0.0355, 0, 0.5877], ["Ge", "4i", 0.1628, 0, 0.893], ["Ge", "4i", 0.2258, 0, 0.3636], ["Ge", "4i", 0.4362, 0, 0.8479]], "relaxed_in": "r²SCAN", "before_relaxation": {"source": "a guess, made by putting other elements into another crystal's structure, and relaxing or resizing it with learned potentials", "space_group": "C2/m", "cell": {"a": 16.699, "b": 4.538, "c": 13.468, "beta": 92.08}, "sites": [["La", "2a", 0, 0, 0], ["La", "4i", 0.3931, 0, 0.2471], ["La", "4i", 0.4051, 0, 0.5672], ["Mg", "4i", 0.0735, 0, 0.2487], ["Mg", "4i", 0.2008, 0, 0.5672], ["Mg", "4i", 0.2849, 0, 0.7721], ["Mg", "4i", 0.3186, 0, 0.9954], ["Ge", "4i", 0.0369, 0, 0.5874], ["Ge", "4i", 0.163, 0, 0.8922], ["Ge", "4i", 0.2212, 0, 0.3636], ["Ge", "4i", 0.438, 0, 0.8487]]}}, "notes_on_the_results": {"notes": ["The relaxed crystal is itself among the listed phases, one built by analogy with a form of Ce₅Mg₈Ge₈.", "No lower state came from starting with parallel or opposed spins."]}, "run_times": {"relaxation_and_ground_state": ["The learned potential PET-MAD, first guess at the structure, which DFT may not use (21 atoms): 12 s on 4 vCPUs (AMD EPYC).", "r²SCAN single point, 12 runs: from 9 s (21 atoms, 80 k-points, light settings) to 57 s (42 atoms, 48 k-points, spin-polarised, light settings) on 16 vCPUs (AMD EPYC), summing to 5.0 min.", "r²SCAN relaxation (21 atoms, 96 k-points, 6 steps): 27 s on 16 vCPUs (AMD EPYC).", "r²SCAN single point with band energies (21 atoms, 96 k-points, bands at 139 k-points): 56 s on 16 vCPUs (AMD EPYC).", "Together these used 1.7 vCPU-hours."]}}